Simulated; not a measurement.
{"formula": "Ca2TaMoO6", "space_group": "P2_1/c", "property": "electric field gradients and quadrupole couplings", "method": {"name": "r²SCAN+U (U = 2.7 eV on Mo)", "program": "dft", "known_error": "In our tests on 74 crystals, none a known magnet or with a U, 83 quadrupole couplings lay typically 10% from the measured ones, but small ones can be far off, and in four salts with nearly degenerate d orbitals Fe's Mössbauer splittings were mostly 1.6 to 3 times too large."}, "notes": ["The gradients are for atoms at rest. Vzz is the tensor's principal value of largest size. A coupling is the size of eQVzz/h, for the isotope's tabulated quadrupole moment Q (Stone, IAEA, INDC(NDS)-0833, 2021). A site's number counts its element's sites in the structure's order.", "Spin–orbit coupling is left out, which can move the gradients at and beside Ta. In our tests it moved some heavy elements' by next to nothing, and Bi's in Bi₂Se₃ by over half.", "The gradients are those of the magnetic state, whose order, uneven filling of the orbitals or slight distortion can give a site a gradient or an asymmetry that the structure's symmetry forbids. Where it makes a site's atoms differ, the largest is given. An NQR line leaves out the hyperfine field of that order, which would split it.", "The remaining notes are on the crystal's structure and ground state.", "The gap in r²SCAN+U may be too narrow, but a U on Mo or W can also open a gap in a crystal that is really a metal.", "r²SCAN+U can choose the wrong magnetic order, or give one to a crystal that really has none."], "caution": "Some of these results are doubtful; see the notes after them.", "values": {"sites": {"Ca": {"Vzz_1e21_V_per_m2": -2.35, "asymmetry": 0.31, "isotope": "43Ca", "quadrupole_coupling_size_MHz": 2.32, "highest_NQR_line_MHz": 0.492}, "Mo": {"Vzz_1e21_V_per_m2": -1.19, "asymmetry": 0.7, "isotope": "95Mo", "quadrupole_coupling_size_MHz": 0.634, "highest_NQR_line_MHz": 0.176}, "Ta": {"Vzz_1e21_V_per_m2": -4.66, "asymmetry": 0.87, "isotope": "181Ta", "quadrupole_coupling_size_MHz": 358, "highest_NQR_line_MHz": 70.3}, "O1": {"Vzz_1e21_V_per_m2": 2.92, "asymmetry": 0.69, "Vzz_axis": "towards a neighbouring Mo", "isotope": "17O", "quadrupole_coupling_size_MHz": 1.81, "highest_NQR_line_MHz": 0.503}, "O2": {"Vzz_1e21_V_per_m2": 3.13, "asymmetry": 0.6, "Vzz_axis": "towards a neighbouring Mo", "isotope": "17O", "quadrupole_coupling_size_MHz": 1.94, "highest_NQR_line_MHz": 0.547}, "O3": {"Vzz_1e21_V_per_m2": 3.31, "asymmetry": 0.17, "Vzz_axis": "towards a neighbouring Mo", "isotope": "17O", "quadrupole_coupling_size_MHz": 2.05, "highest_NQR_line_MHz": 0.61}}}, "structure": {"cell": {"a": 5.488, "b": 5.68, "c": 9.567, "beta": 124.73}, "sites": [["Ca", "4e", 0.2342, 0.0529, 0.7476], ["Mo", "2a", 0, 0, 0], ["Ta", "2d", 0.5, 0, 0.5], ["O", "4e", 0.1592, 0.1931, 0.4517], ["O", "4e", 0.2532, 0.7122, 0.4434], ["O", "4e", 0.3595, 0.0376, 0.2585]], "relaxed_in": "r²SCAN+U (U = 2.7 eV on Mo)", "starting_structure": "a guess, made by putting other elements into a known structure and scaling its cell"}, "ground_state": {"method": "r²SCAN+U", "program": "dft", "energy_above_hull_meV_per_atom": 0, "magnetic_order": "antiferromagnetic"}, "notes_on_the_results": {"notes": ["By Löwdin's projections, O1's p orbital along the axis of Vzz holds 1.62 electrons, and the two across it 1.70 each on average; O2's p orbital along the axis of Vzz holds 1.62 electrons, and the two across it 1.71 each on average; O3's p orbital along the axis of Vzz holds 1.62 electrons, and the two across it 1.70 each on average. These counts move charge from anions to cations, so they compare only between sites with like neighbours, and to about 0.03 electron. In our tests an imbalance of under 0.2 electron followed the gradient poorly.", "Where the asymmetry is near 1, Vzz's sign and axis say little.", "The remaining notes are on the crystal's structure and ground state.", "In rougher runs, whose k-points may differ, another magnetic order lies only 0.2 meV per Mo below the one that is given, and has a gap in r²SCAN+U that is about 0.3 eV wider."]}, "run_times": {"this_property": ["r²SCAN+U single point with electric field gradients (20 atoms, 150 k-points, spin-polarised): 31 s on 16 vCPUs (AMD EPYC).", "r²SCAN+U single point (20 atoms, 150 k-points, spin-polarised): 46 s on 16 vCPUs (AMD EPYC).", "Together these used 21 vCPU-minutes."]}}